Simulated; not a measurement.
{"property": "capture of carriers at a defect's level", "host": "wurtzite AlN", "formula": "AlN", "space_group": "P6_3mc", "defect": "Y on a site of Al next to a vacancy of N", "symbol": "Y_Al–v_N", "level": "(-1/-2)", "series": ["Capture at the levels of Y_Al–v_N in wurtzite AlN", "Capture at the (-1/-2) level of Y_Al in wurtzite AlN, alone and with a neighbouring defect", "Capture at the (-1/-2) level of v_N in wurtzite AlN, alone and with a neighbouring defect"], "method": "Every value is calculated by DFT, and not measured, in our plane-wave PAW DFT code. Each is under its method's name: the screened hybrid HSE06; DD-r²SCAN, which is r²SCAN with a share of 1/ε∞ = 0.236 of unscreened exact exchange; the middle-range hybrid HISS; or plain r²SCAN, whose gap is too narrow. The cell has 160 sites, on r²SCAN's lattice, with one mean-value k-point and smooth cutoffs centred on 480 eV (HSE06 and HISS) and 510 eV (DD-r²SCAN and r²SCAN). Each charge's start came from a search of many sites, shapes and spins in r²SCAN and HSE06, on an earlier build. HSE06 relaxed those starts. To find two states that a downhill path joins, one charge's structure is then given the other charge and relaxed. Each method relaxed both states at those spins, and followed each along the line through the minima, with closed shells kept unpolarised. Lower electronic states were searched for at both minima's structures, and not at the other points. The points take a looser SCF tolerance than the default, which moved a test's energy by under 0.2 meV. Where the carrier leaves its orbital on the defect, the difference of the two curves is extended as a straight line. Levels have Kumagai and Oba's correction (Phys. Rev. B 89, 195205), and count from that method's own band edges. The ions beyond the cell are added, as a second vibration that a point charge displaces, to the relaxation energies, Huang–Rhys factors, light, barriers and cross-sections. Cross-sections follow Alkauskas, Yan and Van de Walle (Phys. Rev. B 90, 075202), on each method's anharmonic curves. All take HSE06's electron–phonon coupling with the bands within 26 meV of the edge, uncorrected for the cell's charge, and a point charge's Sommerfeld factor at HSE06's harmonic mean mass. That analysis is by our own code. There is no spin–orbit coupling, dispersion term, vibrational entropy or narrowing of the gap by vibrations.", "lab_check": {"result": "This kind missed most of the marks that were set before it was compared with measurements. Only its levels passed. The figures are HSE06's, mostly for Si, Ge and GaN, and no gate oxide or silicon nitride was checked.", "levels": "Passed in HSE06 and DD-r²SCAN, and missed in the other two. 55 of 57 were found, and missed by 0.13 eV on average (10% of the gap), and by up to 0.67. DD-r²SCAN's missed by 0.13, HISS's by 0.18 and r²SCAN's by 0.28. Differences within a host missed by 0.14 eV, which is 90% of their mean size, though those over 0.2 eV had the right sign in 93% of pairs. The only three in oxides (Ga₂O₃ and ZnO) were all about 0.4 eV too shallow (34 to 71% of their depth). HSE06's gaps of GaN and AlN are 8% too narrow, and the other hybrids' 5 to 16% too wide. Oxides' gaps may be further off.", "relaxation_energies": "Missed. 20 were too large by 0.17 eV on average (53% of the measured mean), as an offset and not a factor, and the other hybrids' were larger still. In GaN about 0.07 eV of that comes from how the measured ones are defined. Changes within a host were good to 28%, and those over 0.1 eV had the right sign in 96% of pairs. Ten phonon energies were 37% too low, largely as they leave out the ions beyond the cell.", "light": "Missed. All 16 energies were too low, by 0.45 eV on average (17%; DD-r²SCAN's missed by 12% and HISS's by 11%) and by up to 1.3 in ZnO, though changes over 0.2 eV within a host all had the right sign. Ten widths in GaN were within 11% on average, but their order was unreliable.", "cross_sections": "Missed badly. 30 of 44 got a value. The 16 that release under three times their relaxation energy were off by a median factor of 10, and by up to 10⁵. The other 14 were off by a median factor of about 6,000, and by up to 10¹⁰ or more, nearly all too low, as were all 7 at attractive centres.", "barriers": "Missed. The cross-sections' own had a value for only 11, which missed by 0.02 eV on average, or as much as their size. Of the 16 classical barriers on the curves, 8 were under 0.1 eV, and the rest were 0.12 to 2.3 eV. So a high barrier or a small cross-section here doesn't show that the real capture is slow."}, "known_error": "A random sample, of 69 levels of 25 defects, was repeated in HSE06 in a cell about twice as large, at one k-point. In gaps over 2 eV the levels moved by 0.3% of the gap on average, the relaxation energies by 1.5% of their mean and the barriers by 5% of theirs. In narrower gaps those were 1.3%, 7% and 27%, the last mostly in a few cases. Cross-sections typically moved under twofold, but at worst by over 10⁵ (in Ge). By the later, fuller set of those repeats, about one in nine distances between the minima, and one in seven Huang–Rhys factors, moved by 10% or more. Searching 26 crossings in all coordinates changed their barriers by about 20% of their mean, and lowered 5 by over 0.1 eV. In a small cell, VASP's HSE06 repeated 172 sums of the two relaxation energies to 0.3% of their mean in the wider gaps, and to 0.5% in the narrower. In one more it ended in another electronic state, and was 55% higher. A barrier that rests on an extended curve is rough. Searching 61 defects again, with three times the random moves, found a lower state at 7 of their 183 stable charges (4%).", "definitions": "Q is the mass-weighted distance along the straight line from the higher charge's minimum (x = 0) to the lower's (x = 1). A charge's relaxation energy is its energy at the other's structure above its own minimum. Its phonon energy is from the cell's curvature along Q about that minimum, and its Huang–Rhys factor counts the phonons in its relaxation. A barrier on the curves is the least classical energy at which the two states meet, with the carrier at its band's edge. Tunnelling or a crossing off the line can make a real activation energy far lower, and a repulsive centre's field adds to it. Marcus's is (released − λ)²/4λ, for the mean relaxation energy λ, where the two are within twofold. A capture is inverted if it releases more than the final charge's relaxation energy. Light's energies are vertical ones, between the level and that band's edge. They're given where they lie in the gap and both charges keep the carrier on the defect, and don't show that it glows. A width is at half height, for a Gaussian. It takes one vibration along the line for all those in the cell, and so is narrower than they would give wherever soft and stiff ones both take part. A cross-section is for direct capture by many phonons alone, into one final structure, and is the coefficient over √(3kT/m), with the density-of-states mass. It leaves out capture through excited or hydrogen-like states, other vibrations, Auger capture and light, so a real one can be far larger. The carrier is taken to be in its band, though many oxides trap holes by themselves. A host's atom between the sites, with an empty site beside it, has sometimes just swung aside by about 1 Å, with its bonds whole. A small v is a vacancy.", "notes_with_values_in_HSE06_unless_they_name_another_method": ["Some of these results are doubtful; see the notes after them."], "band_gap_eV": {"HSE06": 5.59, "DD-r²SCAN": 6.65, "HISS": 6.62, "r²SCAN": 4.91}, "level_above_valence_band_eV": {"HSE06": 5.13, "DD-r²SCAN": 5.77, "HISS": 5.76, "r²SCAN": 4.61}, "distance_between_the_minima_u½Å": {"HSE06": 1.29, "DD-r²SCAN": 1.29, "HISS": 1.3, "r²SCAN": 1.29}, "longest_move_of_an_atom_Å": {"HSE06": 0.11, "DD-r²SCAN": 0.11, "HISS": 0.11, "r²SCAN": 0.11}, "part_of_each_relaxation_energy_from_ions_beyond_the_cell_eV": 0.2, "states": [{"charge": -1, "net_spin_μB": 2, "structure_in_HSE06": "One Y lies on a 4-fold site of Al, with 4 N at 2.20 to 2.89 Å and 1 Al at 2.85 Å. A 4-fold site of N is empty, 1.67 Å from the Y.", "relaxation_energy_eV": {"HSE06": 0.71, "DD-r²SCAN": 0.74, "HISS": 0.76, "r²SCAN": 0.69}, "phonon_energy_meV": {"HSE06": 50, "DD-r²SCAN": 51, "HISS": 52, "r²SCAN": 49}, "Huang_Rhys_factor": {"HSE06": 12.0, "DD-r²SCAN": 12.0, "HISS": 12.0, "r²SCAN": 12.0}}, {"charge": -2, "net_spin_μB": 1, "structure_in_HSE06": "One Y lies on a 4-fold site of Al, with 4 N at 2.22 to 2.90 Å and 3 Al at 2.80 to 2.86 Å. A 4-fold site of N is empty, 1.65 Å from the Y.", "relaxation_energy_eV": {"HSE06": 0.68, "DD-r²SCAN": 0.71, "HISS": 0.73, "r²SCAN": 0.66}, "phonon_energy_meV": {"HSE06": 50, "DD-r²SCAN": 52, "HISS": 53, "r²SCAN": 50}, "Huang_Rhys_factor": {"HSE06": 11.0, "DD-r²SCAN": 12.0, "HISS": 12.0, "r²SCAN": 11.0}}], "electron_capture": {"reaction": "Y_Al–v_N(-1) + e⁻ → Y_Al–v_N(-2)", "centre": "repulsive", "energy_released_eV": {"HSE06": 0.47, "DD-r²SCAN": 0.88, "HISS": 0.86, "r²SCAN": 0.29}, "barrier_rests_on_an_extended_curve_in": "DD-r²SCAN and HISS", "barrier_on_the_curves_eV": {"HSE06": 0.02, "DD-r²SCAN": 0.01, "HISS": 0.01, "r²SCAN": 0.05}, "Marcus's_barrier_eV": {"HSE06": 0.02, "DD-r²SCAN": 0.01, "HISS": 0.0, "r²SCAN": 0.05}, "emitted_light_eV": {"DD-r²SCAN": 0.17, "HISS": 0.13}, "absorbed_light_that_frees_the_carrier_eV": {"HSE06": 1.17, "DD-r²SCAN": 1.61, "HISS": 1.62, "r²SCAN": 0.99}, "direct_multiphonon_cross_section_at_300_K_cm²": {"HSE06": 7.7e-19, "DD-r²SCAN": 1.2e-18, "HISS": 1.3e-18, "r²SCAN": 2.2e-19}, "its_range_among_the_hybrids_in_decades": 0.2, "in_HSE06": {"coupling_eV_per_u½Å": 0.0091, "coupling_taken_at": "Y_Al–v_N(-2)", "Sommerfeld_factor_at_300_K": 0.0077, "coefficient_at_300_K_cm³_per_s": 1.6e-11, "cross_section_cm²": {"150 K": 2e-19, "450 K": 1.3e-18}, "its_activation_energy_near_300_K_eV": 0.04}}, "hole_capture": {"reaction": "Y_Al–v_N(-2) + h⁺ → Y_Al–v_N(-1)", "centre": "attractive", "energy_released_eV": {"HSE06": 5.13, "DD-r²SCAN": 5.77, "HISS": 5.76, "r²SCAN": 4.61}, "barrier_on_the_curves_eV": {"HSE06": "over 2.5", "DD-r²SCAN": "over 2.5", "HISS": "over 2.5", "r²SCAN": "over 2.5"}, "Marcus's_barrier_eV": {"HSE06": "over 2.5", "DD-r²SCAN": "over 2.5", "HISS": "over 2.5", "r²SCAN": "over 2.5"}, "emitted_light_eV": {"HSE06": 4.42, "DD-r²SCAN": 5.03, "HISS": 5.0, "r²SCAN": 3.92}, "its_width_at_0_K_eV": {"HSE06": 0.52, "DD-r²SCAN": 0.53, "HISS": 0.54, "r²SCAN": 0.51}, "absorbed_light_that_frees_the_carrier_eV": {"DD-r²SCAN": 6.48, "HISS": 6.49}, "doubts_on_the_cross_section": "In HSE06 the capture releases over three times its relaxation energy, where one vibration gives far too little, and other routes usually take over. An attractive centre often captures much faster through its hydrogen-like states.", "direct_multiphonon_cross_section_at_300_K_cm²": {"HSE06": "under 1e-24", "DD-r²SCAN": "under 1e-24", "HISS": "under 1e-24", "r²SCAN": "under 1e-24"}, "in_HSE06": {"coupling_eV_per_u½Å": 0.022, "coupling_taken_at": "Y_Al–v_N(-1)", "Sommerfeld_factor_at_300_K": 32.0}}, "agreement_between_methods": {"the_level_lies": {"in the gap's upper half": "HSE06, DD-r²SCAN, HISS and r²SCAN"}, "the_lower_barrier_on_the_curves_is": {"the electron's": "HSE06, DD-r²SCAN, HISS and r²SCAN"}, "the_electron's_capture_is": {"not inverted": "HSE06 and r²SCAN", "inverted": "DD-r²SCAN and HISS"}, "the_hole's_capture_is": {"inverted": "HSE06, DD-r²SCAN, HISS and r²SCAN"}, "range_of_λ_among_the_hybrids_as_percent_of_its_mean": 7}, "atoms_in_HSE06": {"orbital_that_takes_the_carrier": "By Löwdin's projections at x = 0.5 and one k-point, which can make like atoms differ, it has 28% on Y1 (mostly d), 19% on Al3 (mostly p), 8% on Al2 (mostly p) and 7% on Al1 (mostly p), and 4% on the half of the atoms that is furthest from the defect.", "bonds_and_near_distances_that_change_most_Å_from_-1_to_-2": ["Al1–Al2 3.033 → 2.865", "Al4–N9 1.923 → 2.000", "Al1–Y1 2.915 → 2.845", "Al2–Y1 2.922 → 2.857", "N7–Al1 1.940 → 1.996", "N8–Al2 1.940 → 1.994", "N3–Y1 2.258 → 2.303", "N4–Al3 1.950 → 1.983", "N5–Al3 1.907 → 1.938"], "shortest_distances_between_a_vacancy's_neighbours_Å": ["Al–Y 2.85 → 2.80 (3.07 in the perfect crystal)", "Al–Y 2.91 → 2.85 (3.11 in the perfect crystal)", "Al–Y 2.92 → 2.86 (3.11 in the perfect crystal)", "Al–Al 3.03 → 2.87 (3.11 in the perfect crystal)", "Al–Al 3.01 → 2.99 (3.07 in the perfect crystal)", "Al–Al 3.01 → 3.01 (3.07 in the perfect crystal)"], "columns": "atom | place at x = 0, in Å from the defect's middle | move to x = 1, in Å | moments at x = 0 and 1, in μB | Bader charges likewise", "nearest_atoms": ["Y1 | -0.70 0.40 0.22 | 0.01 -0.01 -0.03 | 0.53 0.28 | 1.62 1.54", "Al1 | 2.21 0.47 0.37 | -0.07 -0.06 0.05 | 0.23 0.13 | 1.66 1.57", "Al2 | 0.70 -2.16 0.37 | 0.02 0.08 0.06 | 0.22 0.13 | 1.66 1.51", "Al3 | 0.74 -0.43 -2.10 | -0.01 0.01 0.02 | 0.23 0.07 | 1.67 1.35", "N1 | -0.84 2.54 -0.29 | 0.00 0.01 0.00 | 0.01 0.01 | -2.37 -2.38", "N2 | -2.62 -0.54 -0.30 | -0.01 -0.01 0.00 | 0.01 0.01 | -2.37 -2.38", "N3 | -0.86 0.49 2.47 | -0.01 0.01 0.02 | 0.02 0.00 | -2.40 -2.41", "N4 | -0.88 0.51 -2.66 | -0.03 0.01 -0.04 | 0.05 0.01 | -2.50 -2.50", "Al4 | 0.72 -0.42 2.86 | 0.01 -0.01 -0.10 | 0.06 0.01 | 2.47 2.46", "N5 | 0.71 -2.22 -2.75 | 0.00 0.00 -0.03 | 0.03 0.01 | -2.50 -2.51", "N6 | 0.70 -2.24 2.31 | 0.00 -0.06 0.07 | 0.06 0.01 | -2.51 -2.53", "N7 | 2.28 2.33 -0.21 | -0.01 -0.02 0.02 | 0.06 0.06 | -2.50 -2.50", "N8 | -0.88 -3.13 -0.21 | 0.01 0.02 0.02 | 0.06 0.06 | -2.50 -2.50", "N9 | 0.72 -0.42 4.78 | 0.00 0.00 -0.02 | 0.00 0.00 | -2.49 -2.48"]}, "curves_in_HSE06": {"columns": "x | Q in u½Å | the cell's energy in eV above its own minimum, of Y_Al–v_N(-1) | of Y_Al–v_N(-2). Brackets mark a point that the curve leaves out, as one charge's electrons are changing their state there or before it, and a dash one that wasn't obtained.", "points": ["-2.33 | -3.02 | 2.589 | –", "-1.70 | -2.20 | 1.395 | –", "-1.11 | -1.43 | 0.597 | –", "-0.53 | -0.69 | 0.138 | (0.958)", "0.00 | 0.00 | 0.000 | 0.478", "0.25 | 0.32 | 0.031 | 0.273", "0.50 | 0.65 | 0.125 | 0.123", "0.75 | 0.97 | 0.283 | 0.031", "1.00 | 1.29 | 0.505 | 0.000", "1.53 | 1.98 | 1.197 | 0.148", "2.06 | 2.67 | 2.201 | 0.612", "2.59 | 3.36 | 3.515 | 1.413", "3.13 | 4.05 | 5.207 | 2.615"]}, "repeats": {"HSE06_in_72_sites_at_one_k_point": {"level_above_valence_band_eV": 5.09, "distance_u½Å": 1.29, "relaxation_energies_eV": [0.7, 0.68], "barriers_eV": {"electron": 0.01, "hole": "over 2.5"}, "sum_of_that_cell's_own_two_relaxation_energies_at_those_structures_eV": {"HSE06 in our DFT code": 0.864, "HSE06 in VASP 6.6.1, at 600 eV": 0.863, "the RPA on HSE06's orbitals, in our DFT code, for which one k-point is rough, above all in a narrow gap": 0.891}}, "HSE06_in_320_sites_at_one_k_point": {"level_above_valence_band_eV": 5.12, "distance_u½Å": 1.37, "relaxation_energies_eV": [0.7, 0.67], "barriers_eV": {"electron": 0.02, "hole": "over 2.5"}, "cross_sections_at_300_K_cm²": {"electron": 3e-19, "hole": "under 1e-24"}}}, "host_crystal": {"primitive_cell_Å": ["3.1071 0.0000 0.0000", "-1.5536 2.6908 0.0000", "0.0000 0.0000 4.9789"], "supercell_matrix": [[-4, 0, 0], [1, -2, 2], [2, 5, 0]], "nearest_image_Å": 12.4, "means_over_directions_in_r²SCAN": {"optical_permittivity": 4.24, "static_permittivity": 8.23, "mean_longitudinal_optical_phonon_meV": 113}, "masses_of_one_band_and_valley_in_HSE06": {"electron": {"density_of_states": 0.3, "harmonic_mean": 0.3}, "hole": {"density_of_states": 1.6, "harmonic_mean": 0.64}}}, "notes_on_the_results": {"notes_with_values_in_HSE06_unless_they_name_another_method": ["In the search for starts Y_Al–v_N(-1) had another spin within 0.1 eV, so its spin is undecided."]}, "run_times": ["HSE06 relaxation and search for lower electronic states in our DFT code, 3 runs (159 atoms): 18 to 23 s each on one H100.", "HSE06 in our DFT code: both charges' relaxations, the points of both curves, and the searches for lower electronic states, 3 runs (71 to 319 atoms): 100 to 399 s each on one H100.", "HSE06 relaxation of the perfect supercell, and band edges in the primitive cell, in our DFT code, 3 runs (72 to 320 atoms): 11 to 24 s each on one H200.", "HSE06 electron–phonon couplings with the band edges in our DFT code, 2 runs (159 to 319 atoms): 101 to 316 s each on one H100.", "DD-r²SCAN in our DFT code: both charges' relaxations, the points of both curves, and the searches for lower electronic states (159 atoms): 284 s on one H100.", "DD-r²SCAN relaxation of the perfect supercell, and band edges in the primitive cell, in our DFT code (160 atoms): 17 s on one H200.", "HISS in our DFT code: both charges' relaxations, the points of both curves, and the searches for lower electronic states (159 atoms): 228 s on one H100.", "HISS relaxation of the perfect supercell, and band edges in the primitive cell, in our DFT code (160 atoms): 34 s on one H200.", "r²SCAN in our DFT code: both charges' relaxations, the points of both curves, and the searches for lower electronic states (159 atoms): 750 s on 32 vCPUs (AMD EPYC 9755).", "r²SCAN relaxation of the perfect supercell, and band edges in the primitive cell, in our DFT code (160 atoms): 12 s on one H200.", "two points in the RPA on HSE06's orbitals in our DFT code, in the small cell, 2 runs (71 atoms): 133 to 139 s each on one H100."]}